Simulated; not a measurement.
{"formula": "Ba(N3)Cl", "space_group": "P2_1/m", "property": "surface energy and band edges", "of": {"face": "(0 1 0)", "termination": "BaN3Cl, with BaN3Cl at 2.26 Å beneath it as cut"}, "method": {"name": "r²SCAN on a slab, with HSE06 for the band edges that are marked so", "program": "dft", "known_error": "In our tests on ten faces, ionisation energies were on average 0.4 eV off in HSE06 and 0.8 in r²SCAN, and up to 1.1 and 1.7 too low (MgO), and seven faces' affinities 0.3 and 0.4 eV off on average, and up to 0.9 and 1.2; the surface energy is untested."}, "notes": ["The band edges are the crystal's own, and leave out the face's states in the gap.", "The cut breaks 9.3 Ba–N (2.96 to 2.97 Å) and 4.6 Ba–Cl (3.18 Å) bonds per nm², for the two new faces together.", "The slab is bare and stoichiometric. A learned potential (PET-OMat) chose its cut and starting positions, from which r²SCAN relaxed it, with its middle held. A reconstruction may have been missed.", "The remaining notes are on the crystal's structure and ground state.", "r²SCAN makes azides too stable beside N₂. So an azide can seem stable though the real one would release energy by giving off N₂.", "The gap in r²SCAN is typically 20 to 30% too narrow, by our tests."], "values": {"surface_energy_J_per_m2": 0.37, "ionisation_energy_eV": 6.1, "electron_affinity_eV": 1.58, "ionisation_energy_hse06_eV": 6.64, "electron_affinity_hse06_eV": 1.27, "gap_at_face_eV": 4.16, "filled_surface_states_above_valence_top_eV": 0.37, "tensile_surface_stress_averaged_over_directions_N_per_m": 0.1, "outer_atoms_move_out_from_slab_middle_A": {"Ba": -0.2, "N": -0.11, "Cl": 0.22}}, "structure": {"cell": {"a": 5.6, "b": 4.519, "c": 7.838, "beta": 101.45}, "sites": [["Ba", "2e", 0.1842, 0.25, 0.2625], ["N", "2e", 0.1388, 0.25, 0.8788], ["N", "2e", 0.3457, 0.25, 0.8669], ["N", "2e", 0.5507, 0.25, 0.8572], ["Cl", "2e", 0.7373, 0.25, 0.4467]], "relaxed_in": "r²SCAN", "starting_structure": "a calculated one from the Materials Project", "slab": {"atoms": 50, "thickness_A": 22.6, "surface_cell": {"a": 5.6, "b": 7.84, "gamma": 101.5}}}, "ground_state": {"method": "r²SCAN", "program": "dft", "energy_above_hull_meV_per_atom": 20, "magnetic_order": "none"}, "run_times": {"this_property": ["The learned potential PET-OMat, first guess at the structure, which DFT may not use (10 atoms): 12 s on 4 vCPUs (AMD EPYC).", "The learned potential PET-OMat, screening and relaxations of candidate slabs, 3 runs (at most 128 atoms): from 49 s (1 face) to 4.8 min (13 faces) on 16 vCPUs (AMD EPYC), summing to 7.6 min.", "r²SCAN relaxation in a fixed cell (20 atoms, 12 k-points, cell with vacuum, 6 steps): 15 s on 4 vCPUs (Intel Xeon 6975P-C).", "r²SCAN relaxation in a fixed cell (30 atoms, 6 k-points, cell with vacuum, 7 steps): 17 s on 16 vCPUs (AMD EPYC).", "r²SCAN single point, 3 runs: from 4 s (10 atoms, 80 k-points) to 14 s (20 atoms, 20 k-points, cell with vacuum) on 4 vCPUs (Intel Xeon 6975P-C), summing to 23 s.", "r²SCAN single point (30 atoms, 12 k-points, cell with vacuum): 9 s on 16 vCPUs (AMD EPYC).", "r²SCAN relaxation in a fixed cell, 4 runs (cell with vacuum): from 18 s (30 atoms, 12 k-points, 7 steps) to 42 s (50 atoms, 6 k-points, 5 steps) on 16 vCPUs, summing to 1.9 min.", "r²SCAN single point, 4 runs (cell with vacuum): from 14 s (30 atoms, 12 k-points) to 27 s (50 atoms, 12 k-points) on 16 vCPUs (Intel Xeon), summing to 74 s.", "r²SCAN single point, 4 runs: from 7 s (10 atoms, 72 k-points) to 29 s (30 atoms, 6 k-points, cell with vacuum) on 4 vCPUs (Intel Xeon), summing to 61 s.", "r²SCAN single point with band energies, 3 runs (cell with vacuum): from 26 s (50 atoms, 12 k-points, bands at 29 k-points) to 54 s (50 atoms, 12 k-points, bands at 22 k-points) on 16 vCPUs, summing to 1.9 min.", "r²SCAN single point with band energies, 2 runs (10 atoms, bands at 1 k-point): 5 s (24 k-points) and 6 s (36 k-points) on 4 vCPUs (Intel Xeon).", "HSE06 single point with band energies (10 atoms, 24 k-points, bands at 3 k-points): 9 s on 16 vCPUs (Intel Xeon).", "HSE06 single point, 3 runs (cell with vacuum): from 21 s (20 atoms, 9 k-points) to 56 s (30 atoms, 6 k-points) on 16 vCPUs (Intel Xeon), summing to 1.9 min.", "Together these used 4.2 vCPU-hours.", "These runs were for 3 cuts of its faces together."]}}